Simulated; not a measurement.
{"title": "SiCl₂(g) → SiCl₂*, at the two atoms of the upper terrace's last dimer (bare Si and bare Si) on Si(001)-2×1 with rebonded SB steps", "sort": "addition to dangling bonds", "process": "epitaxy on Si from the vapour, or its doping, pretreatment or contamination", "equation": "SiCl₂(g) → SiCl₂*", "surface": "Si(001)-2×1 with rebonded SB steps: a strip of the top layer, three dimers long, that repeats every eight surface spacings. The steps cross its dimer rows, and the lower terrace's first atoms are bonded to their edges. It is clean. The site is the two atoms of the upper terrace's last dimer (Si and Si), which are bare. In the equation, * marks a group on the surface.", "molecules": ["dichlorosilylene"], "series": [{"series": "addition to dangling bonds, as the site changes (reaction: SiCl₂(g) → SiCl₂*; crystal: Si; face: (001)-2×1 with rebonded SB steps; cover of the other sites: none)", "what_changes": "the site", "here": "at the two atoms of the upper terrace's last dimer (bare Si and bare Si)"}, {"series": "addition to dangling bonds, as the reaction changes (crystal: Si; face: (001)-2×1 with rebonded SB steps; cover of the other sites: none; at the two atoms of the upper terrace's last dimer (bare Si and bare Si))", "what_changes": "the reaction", "here": "SiCl₂(g) → SiCl₂*"}, {"series": "addition to dangling bonds, as the cover of the other sites changes (reaction: SiCl₂(g) → SiCl₂*; crystal: Si; face: (001)-2×1 with rebonded SB steps; at the two atoms of the upper terrace's last dimer (bare Si and bare Si))", "what_changes": "the cover of the other sites", "here": "none"}], "method": {"slab": "The slab has 7 atomic layers, and was built at the bulk's r²SCAN+rVV10 lattice constants. Its lowest two layers are held, as is the underside's ending of H. The top's reconstruction and cover were chosen, and weren't tested against others. For this record DFT relaxed all but the 128 held atoms of the slab's 268 (Si₂₀₄H₆₄), in a periodic cell of 15.37 by 30.75 Å at 90° (4.73 nm²) that is 27.5 Å high.", "dft": "Plane-wave PAW DFT in our DFT code, with a cutoff of 510 eV (around which the plane waves fade out), the single k-point (0.25, 0.25), Gaussian smearing of 0.02 eV and a dipole correction. Each gas is one molecule in a box, at the same cutoff. Structures were converged on r²SCAN+rVV10's own forces, to 0.03 eV/Å unless a doubt says otherwise, by our optimiser, in which a learned potential only chooses the next point. Each energy is then a single point with a search for lower electronic states, magnetic ones included. The values in HSE06-D3(BJ), rev-vdW-DF2 and RPBE are such single points on r²SCAN+rVV10's structures, and not those methods' own minima or saddles. RPBE has no dispersion term, so can put a state that dispersion binds, as it does a large adsorbed molecule, far too high.", "search": "Paths were searched with the potential PET-MAD (PET-MAD-S 1.6, learned from r²SCAN without spin), with D3(BJ) added. From 1 choice of reacting atoms it relaxed 80 poses with the bonds half made, tried to climb from 3 of them to saddles, and drove the bonds from 10 other starts, and found 6 paths, repeats included. One of the lowest paths was then tried in DFT. A lower path, or another reaction altogether, may exist. Any barrier between the gas and the path's start wasn't searched for in DFT.", "zero_point_terms": "They are harmonic, from the vibrations of 10 atoms at and around the reacting bonds, with all the others held. Each is for r²SCAN+rVV10's own states, and needn't suit a method whose value is between others."}, "known_errors": ["This sort of step missed our check against measurements. Against the measured activation energy of acetylene's sticking on Si(001), with zero-point terms added and the lowest of our mechanisms, r²SCAN+rVV10 was 0.50 eV too low (311% of its size). On the same structures the error was 0.48 eV (302%) in HSE06-D3(BJ), 0.41 eV (255%) in rev-vdW-DF2, 0.01 eV (6%) in RPBE. An apparent activation energy of sticking is only a rough measure of the saddle's energy from the gas.", "In 94 random steps of this kind, a second search with two to four times the tries found a path more than 0.1 eV lower, or one with no barrier, in 6, where barriers averaged 1.0 eV. Six slower ones hadn't ended, and neither search can find a mechanism that wasn't among its routes.", "On our structures, mostly of non-metals, VASP's single points repeated 133 of r²SCAN+rVV10's barriers to 0.008 eV on average (1% of their mean size), and 159 reaction energies to 0.012 eV (1%). A finer k-mesh moved such values by under 0.01 eV on average (under 1%), and by 0.17 eV at most.", "Energies are electronic ones, extrapolated to no smearing, with no zero-point, thermal or entropy terms and no spin–orbit coupling. They hold for this slab and coverage, and the slab's size wasn't varied for this case."], "doubts": ["Some of these results are doubtful; see the notes after them."], "reacting_bonds": {"site_and_mechanism": "the Si atom bridges the two sites", "bonds_to_form": ["Si269–Si3", "Si269–Si4"]}, "outcome": "No barrier was found along this path. DFT followed it downhill to the reacted state. It starts 0.22 eV below the reactants apart, with the gas's nearest atom 3.9 Å from one of the surface's.", "values": [{"quantity": "barrier from the path's start to its end", "definition": "No saddle was found, in r²SCAN+rVV10. The other methods didn't test that.", "eV": {"r²SCAN+rVV10": 0.0}}, {"quantity": "reaction energy", "definition": "The energy of the path's end less that of the reactants apart. It's negative where the step releases energy. The product is the minimum in which this path ends, and may not be the lowest.", "eV": {"r²SCAN+rVV10": -2.68, "HSE06-D3(BJ)": -2.73, "rev-vdW-DF2": -2.24, "RPBE": -1.87}, "agreement": "The slab's 3 methods with dispersion agree on the sign, and span 0.49 eV, or 18% of r²SCAN+rVV10's value. RPBE, without dispersion, has the same sign as r²SCAN+rVV10.", "zero_point_term_to_add_eV": {"r²SCAN+rVV10": 0.07}}], "notes": ["HSE06-D3(BJ)'s values are less sure, since the program warned of the surface before the step and the path's end (dispersion reference change)."], "states": {"about": "All of these are r²SCAN+rVV10's, unless a key names another method. An atom's number is its place in the cell, and a bonded neighbour is any atom within about 1.3 times the sum of the covalent radii, which at a saddle can be a mere contact. Energies count from the surface before the step, with any arriving gas far away. Bader's charges are left out where their basins were doubtful, and on a slab with covalent bonds between like atoms, where their signs can mislead. Löwdin's are on another scale, and are too positive by the electrons that their orbitals miss, as their mean shows. A slab's gap and edges are those of the whole thin slab at its k-points, surface states and underside included, so they aren't the material's own. Those points omit Γ, so they can overstate even the slab's gap, and serve only to compare states. Where a molecule has no bound empty level, its LUMO is a state of its box. The dipole is the whole cell's, and is positive where its positive end is on top.", "in_order": [{"state": "the surface before the step", "is": "a minimum", "bonded_neighbours_Å": {"Si3": "Si4 2.31, Si27 2.44, Si31 2.46", "Si4": "Si3 2.31, Si28 2.35, Si32 2.43, Si59 2.86"}, "loewdin_charges_e": {"Si3": -0.09, "Si4": 0.18, "mean of all atoms": 0.04}, "gap_eV": {"r²SCAN+rVV10": 0.39, "HSE06-D3(BJ)": 0.65}, "band_edges_from_the_vacuum_eV": {"r²SCAN+rVV10": {"highest_filled": -5.05, "lowest_empty": -4.66}, "HSE06-D3(BJ)": {"highest_filled": -5.15, "lowest_empty": -4.49}}, "dipole_e_Å": -0.39}, {"state": "the arriving gas", "is": "a molecule of SiCl₂", "bonded_neighbours_Å": {"Si269": "Cl270 2.08, Cl271 2.08"}, "loewdin_charges_e": {"Si269": 0.6, "mean of all atoms": 0.06}, "homo_lumo_gap_eV": {"r²SCAN+rVV10": 3.3, "HSE06-D3(BJ)": 4.12}}, {"state": "the path's start", "is": "no minimum, but the point from which DFT's free relaxation began, as the potential's search placed it", "energy_eV": -0.22, "lengths_Å": {"Si269–Si3": 3.9, "Si269–Si4": 4.33}}, {"state": "the path's end", "is": "a minimum", "energy_eV": -2.68, "lengths_Å": {"Si269–Si3": 2.32, "Si269–Si4": 2.32}, "bonded_neighbours_Å": {"Si3": "Si269 2.32, Si27 2.43, Si31 2.45, Si4 2.46", "Si4": "Si269 2.32, Si28 2.42, Si32 2.43, Si3 2.46", "Si269": "Cl270 2.05, Cl271 2.05, Si4 2.32, Si3 2.32"}, "loewdin_charges_e": {"Si3": -0.03, "Si4": -0.02, "Si269": 0.71, "mean of all atoms": 0.04}, "gap_eV": {"r²SCAN+rVV10": 0.4, "HSE06-D3(BJ)": 0.68}, "dipole_e_Å": -0.5}]}, "structures": {"about": "Positions in Å of the reacting groups and the atoms that hold them, with the vacuum along +z. The slab is periodic in its plane, so two bonded atoms may be printed a cell apart. The minima and saddles are r²SCAN+rVV10's.", "the path's start": "Si3 8.35 15.00 15.12; Si4 10.56 14.92 14.42; Si27 7.73 13.16 13.60; Si28 11.51 12.92 13.63; Si31 7.80 17.08 13.87; Si32 11.43 17.10 13.80; Si59 9.62 13.40 12.22; Si269 9.93 15.51 18.66; Cl270 10.64 13.89 19.78; Cl271 8.13 15.90 19.66", "the path's end": "Si3 8.38 15.04 14.83; Si4 10.84 14.98 14.80; Si27 7.74 13.10 13.52; Si28 11.46 12.99 13.58; Si31 7.78 17.18 13.82; Si32 11.44 17.13 13.83; Si59 9.63 13.37 12.17; Si269 9.64 14.99 16.78; Cl270 9.62 13.28 17.90; Cl271 9.66 16.64 18.00"}, "notes_on_the_results": {"doubts": ["Each slab's structure was made without spin, and wasn't made again where a single point found a lower state, to keep the steps buckled. "]}, "run_times": ["relaxations with the learned potential PET-MAD and D3(BJ) (268 atoms): 100 s on 8 vCPUs (AMD EPYC).", "r²SCAN+rVV10 relaxation in our DFT code, with the learned potential PET-MAD choosing the steps, 3 runs (268 atoms): 184 to 571 s each on 16 vCPUs (AMD EPYC).", "a run of our DFT code that needed more memory, 7 runs (268 to 271 atoms): 148 to 232 s each on 16 vCPUs (AMD EPYC).", "r²SCAN+rVV10 single point in our DFT code, with a search for lower electronic states, 5 runs (268 to 271 atoms): 378 to 1,185 s each on 32 vCPUs (AMD EPYC).", "search for the step's paths with the learned potential PET-MAD and D3(BJ) (271 atoms): 1,043 s on 16 vCPUs (Intel Xeon).", "r²SCAN+rVV10 relaxation of a molecule in our DFT code, with the learned potential PET-MAD choosing the steps (3 atoms): 15 s on 8 vCPUs (AMD EPYC).", "r²SCAN+rVV10 single point of a molecule in our DFT code, with a search for lower electronic states (3 atoms): 24 s on 8 vCPUs (AMD EPYC).", "r²SCAN+rVV10 search for saddles and their ends in our DFT code, with the learned potential PET-MAD choosing the steps (271 atoms): 1,242 s on 16 vCPUs (AMD EPYC).", "rev-vdW-DF2 single point of a molecule in our DFT code, with a search for lower electronic states (3 atoms): 11 s on 8 vCPUs (AMD EPYC).", "RPBE single point of a molecule in our DFT code, with a search for lower electronic states (3 atoms): 6 s on 8 vCPUs (AMD EPYC).", "HSE06-D3(BJ) single point of a molecule in our DFT code, with a search for lower electronic states (3 atoms): 16 s on 8 vCPUs (AMD EPYC).", "rev-vdW-DF2 single point in our DFT code, with a search for lower electronic states, 2 runs (268 to 271 atoms): 304 to 334 s each on 32 vCPUs (AMD EPYC).", "RPBE single point in our DFT code, with a search for lower electronic states, 2 runs (268 to 271 atoms): 651 to 730 s each on 16 vCPUs (AMD EPYC).", "HSE06-D3(BJ) single point in our DFT code, with a search for lower electronic states, 2 runs (268 to 271 atoms): 67 to 69 s each on one H200.", "r²SCAN+rVV10 force constants by finite differences in our DFT code, 2 runs (268 to 271 atoms): 1,873 to 3,049 s each on 16 vCPUs (AMD EPYC).", "r²SCAN+rVV10 force constants by finite differences in our DFT code (3 atoms): 42 s on 8 vCPUs (AMD EPYC)."]}